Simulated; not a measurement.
{"series": "β-hydride elimination, as the reaction changes (crystal: InP; face: (111)A-2×2; cover of the other sites: none; site: two bonded surface atoms; other atom's group: nothing)", "what_changes": "the reaction", "about": "These values are gathered from the members' own records, and the series may have further members that aren't given here. A pair of members is compared in the methods that have both. The methods disagree on it if two put it in opposite orders, each by more than any stated margin, and it's otherwise too close to tell if one is within that margin. Signs are counted likewise. A percentage is null where the mean size is within the margin. Agreement between methods doesn't show that they're right.", "quantities": [{"quantity": "the largest rise on the whole way from the reactants to the products, any desorption included, in eV", "methods_and_checks": ["Plane-wave PAW DFT on slabs in the DFT code, with no zero-point terms. A learned potential proposed the structures, r²SCAN+rVV10 converged them, and any other method is a single point on those. Too few measurements were found to check this sort of step. Against 2 barriers to ethylene's leaving from ethyl groups on Si(001), with and without Ge, with zero-point terms added and the lowest of our mechanisms for each, r²SCAN+rVV10 was off by 0.06 eV on average (3% of their mean size), and too high in 1. On the same structures the error was 0.17 eV (9%) in HSE06-D3(BJ), 0.16 eV (8%) in rev-vdW-DF2, 0.59 eV (31%) in RPBE. Both references rest on desorption peaks with an assumed prefactor, and are uncertain by about 15%. RPBE has no dispersion term, so can put a state that dispersion binds, as it does a large adsorbed molecule, far too high. The methods' agreement is therefore also counted without it."], "members": [{"member": "C(CH₃)₃* → H* + CH₂C(CH₃)₂(g), at two bonded surface atoms (In–C(CH₃)₃ and bare P)", "note": "Its own record lists a doubt. One of its bonds parts where no saddle was located, so its value may be too low.", "r²SCAN+rVV10": 1.48, "HSE06-D3(BJ)": 1.6, "rev-vdW-DF2": 1.28, "RPBE": 1.24}, {"member": "C₂H₅* → H* + C₂H₄(g), at two bonded surface atoms (In–C₂H₅ and bare P)", "note": "The program warned of one of its states in rev-vdW-DF2.", "r²SCAN+rVV10": 1.18, "HSE06-D3(BJ)": 1.11, "rev-vdW-DF2": 1.24, "RPBE": 1.37}], "agreement": {"margin": 0.03, "all methods but RPBE": {"on_each_member's_sign": {"agree": 2, "disagree": 0}, "on_each_pair's_order": {"agree": 1, "disagree": 0}}, "all methods": {"on_each_member's_sign": {"agree": 2, "disagree": 0}, "on_each_pair's_order": {"agree": 0, "disagree": 1}}, "HSE06-D3(BJ) against r²SCAN+rVV10": {"on_each_member's_sign": {"agree": 2, "disagree": 0}, "on_each_pair's_order": {"agree": 1, "disagree": 0}, "mean_difference": 0.025, "mean_absolute_difference_as_percent_of_the_mean_size": 7.1, "mean_absolute_difference_in_changes_between_members_as_percent_of_their_mean_size": 63.3}, "rev-vdW-DF2 against r²SCAN+rVV10": {"on_each_member's_sign": {"agree": 2, "disagree": 0}, "on_each_pair's_order": {"agree": 1, "disagree": 0}, "mean_difference": -0.07, "mean_absolute_difference_as_percent_of_the_mean_size": 9.8, "mean_absolute_difference_in_changes_between_members_as_percent_of_their_mean_size": 86.7}, "RPBE against r²SCAN+rVV10": {"on_each_member's_sign": {"agree": 2, "disagree": 0}, "on_each_pair's_order": {"agree": 0, "disagree": 1}, "mean_difference": -0.025, "mean_absolute_difference_as_percent_of_the_mean_size": 16.2, "mean_absolute_difference_in_changes_between_members_as_percent_of_their_mean_size": 143.3}}}, {"quantity": "the reaction energy, in eV", "methods_and_checks": ["Plane-wave PAW DFT on slabs in the DFT code, with no zero-point terms. A learned potential proposed the structures, r²SCAN+rVV10 converged them, and any other method is a single point on those. Too few measurements were found to check this sort of step. Against 2 barriers to ethylene's leaving from ethyl groups on Si(001), with and without Ge, with zero-point terms added and the lowest of our mechanisms for each, r²SCAN+rVV10 was off by 0.06 eV on average (3% of their mean size), and too high in 1. On the same structures the error was 0.17 eV (9%) in HSE06-D3(BJ), 0.16 eV (8%) in rev-vdW-DF2, 0.59 eV (31%) in RPBE. Both references rest on desorption peaks with an assumed prefactor, and are uncertain by about 15%. RPBE has no dispersion term, so can put a state that dispersion binds, as it does a large adsorbed molecule, far too high. The methods' agreement is therefore also counted without it."], "members": [{"member": "C(CH₃)₃* → H* + CH₂C(CH₃)₂(g), at two bonded surface atoms (In–C(CH₃)₃ and bare P)", "note": "Its own record lists a doubt. The program warned of one of its states in RPBE.", "r²SCAN+rVV10": 0.78, "HSE06-D3(BJ)": 0.69, "rev-vdW-DF2": 0.76, "RPBE": 0.13}, {"member": "C₂H₅* → H* + C₂H₄(g), at two bonded surface atoms (In–C₂H₅ and bare P)", "note": "The program warned of one of its states in rev-vdW-DF2.", "r²SCAN+rVV10": 0.95, "HSE06-D3(BJ)": 0.87, "rev-vdW-DF2": 0.88, "RPBE": 0.57}], "agreement": {"margin": 0.03, "all methods but RPBE": {"on_each_member's_sign": {"agree": 2, "disagree": 0}, "on_each_pair's_order": {"agree": 1, "disagree": 0}}, "all methods": {"on_each_member's_sign": {"agree": 2, "disagree": 0}, "on_each_pair's_order": {"agree": 1, "disagree": 0}}, "HSE06-D3(BJ) against r²SCAN+rVV10": {"on_each_member's_sign": {"agree": 2, "disagree": 0}, "on_each_pair's_order": {"agree": 1, "disagree": 0}, "mean_difference": -0.085, "mean_absolute_difference_as_percent_of_the_mean_size": 9.8, "mean_absolute_difference_in_changes_between_members_as_percent_of_their_mean_size": 5.9}, "rev-vdW-DF2 against r²SCAN+rVV10": {"on_each_member's_sign": {"agree": 2, "disagree": 0}, "on_each_pair's_order": {"agree": 1, "disagree": 0}, "mean_difference": -0.045, "mean_absolute_difference_as_percent_of_the_mean_size": 5.2, "mean_absolute_difference_in_changes_between_members_as_percent_of_their_mean_size": 29.4}, "RPBE against r²SCAN+rVV10": {"on_each_member's_sign": {"agree": 2, "disagree": 0}, "on_each_pair's_order": {"agree": 1, "disagree": 0}, "mean_difference": -0.515, "mean_absolute_difference_as_percent_of_the_mean_size": 59.5, "mean_absolute_difference_in_changes_between_members_as_percent_of_their_mean_size": 158.8}}}]}